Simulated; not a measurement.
{"formula": "Sc3Ru2PdGa3", "space_group": "P-62m", "property": "electric field gradients and quadrupole couplings", "method": {"name": "r²SCAN", "program": "our DFT code", "known_error": "In our tests on 74 crystals, 83 quadrupole couplings of various elements lay typically 10% from the measured ones, and within 25% four times in five, though small ones can be far off."}, "notes": ["The gradients are for atoms at rest. Vzz is the tensor's principal value of largest size. A coupling is the size of eQVzz/h, for the isotope's tabulated quadrupole moment Q (Stone, IAEA, INDC(NDS)-0833, 2021).", "The gradient at Pd is what is left of large parts that cancel. In our repeats of gradients over 0.3 × 10²¹ V/m² that passed our other checks, our DFT code's and VASP's sizes differed by over a quarter at 3 of 36 sites of Pd and 12 of 55 of Pt."], "caution": "Some of these results are doubtful; see the notes after them.", "structure": {"cell": {"a": 7.191, "c": 3.368}, "sites": [["Sc", "3f", 0.3965, 0, 0], ["Ru", "2d", "1/3", "2/3", 0.5], ["Pd", "1a", 0, 0, 0], ["Ga", "3g", 0.7222, 0, 0.5]], "relaxed_in": "r²SCAN", "starting_structure": "a calculated one from the Open Quantum Materials Database"}, "values": {"sites": {"Sc": {"Vzz_1e21_V_per_m2": 2.11, "asymmetry": 0.29, "isotope": "45Sc", "quadrupole_coupling_size_MHz": 11.2, "highest_NQR_line_MHz": 2.38}, "Ru": {"Vzz_1e21_V_per_m2": 5.8, "asymmetry": 0.0, "isotope": "101Ru", "quadrupole_coupling_size_MHz": 64.5, "highest_NQR_line_MHz": 19.3}, "Pd": {"Vzz_1e21_V_per_m2": 6.85, "asymmetry": 0.0, "isotope": "105Pd", "quadrupole_coupling_size_MHz": 109, "highest_NQR_line_MHz": 32.8}, "Ga": {"Vzz_1e21_V_per_m2": 5.28, "asymmetry": 0.46, "Vzz_axis": "along c", "isotope": "69Ga", "quadrupole_coupling_size_MHz": 21.8, "highest_NQR_line_MHz": 11.3}}}, "ground_state": {"method": "r²SCAN", "program": "our DFT code", "energy_above_hull_meV_per_atom": 58, "magnetic_order": "none"}, "notes_on_the_results": {"notes": ["By Löwdin's projections, Ga's p orbital along the axis of Vzz holds 0.75 electrons, and the two across it 0.81 each on average. These counts move charge from anions to cations, so they compare only between sites with like neighbours, and to about 0.03 electron. In our tests an imbalance of under 0.2 electron followed the gradient poorly.", "At Sc, Ru and Pd, a coarser mesh of k-points may change the gradient by up to a quarter, or by 0.04 × 10²¹ V/m² where it is small."]}, "run_times": {"this_property": ["Our DFT code, r²SCAN single point with electric field gradients (9 atoms, 3,456 k-points): 24 s on 16 vCPUs (AMD EPYC).", "Our DFT code, r²SCAN single point with electric field gradients (9 atoms, 1,539 k-points): 36 s on 4 vCPUs (AMD EPYC).", "Our DFT code, r²SCAN single point (9 atoms, 735 k-points): 26 s on 4 vCPUs (AMD EPYC).", "Together these used 11 vCPU-minutes."]}}